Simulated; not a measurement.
{"formula": "IrPt2Cu", "space_group": "Cmmm", "property": "optical response and colour of a metal", "method": {"name": "r²SCAN", "program": "dft", "known_error": "In our tests on 21 metals, its reflectance near 633 nm missed the measured one by 4 percentage points in the median, but by 19 to 28 in copper, TiN and AuAl₂, and in an earlier test by 38 in VN."}, "notes": ["The spectrum is that of independent particles, without local fields or spin–orbit coupling. The free electrons' damping isn't calculated, but taken as 0.1 eV. The transitions between bands are smeared by 0.1 eV, and their lifetimes, which would smooth peaks and dips, are left out.", "A reflectance is a flat surface's at normal incidence, and the colour is that of its mirror reflection in daylight. They and ε are means over polarisations. The film is free-standing and has that mean ε, and the sunlight is AM1.5G. The sphere is far smaller than the wavelength, and a value for a range is a mean over photon energy.", "r²SCAN puts the filled d bands of Cu too high, so any transitions from them begin too low, in a true metal by some tenths of an eV.", "The lowest plasmon is taken as the first energy at which ε₁ rises through zero with an ε₂ under 2, or under 5 if that zero is sharp."], "structure": {"cell": {"a": 5.413, "b": 7.715, "c": 2.713}, "sites": [["Ir", "2a", 0, 0, 0], ["Pt", "4f", 0.25, 0.25, 0.5], ["Cu", "2b", 0.5, 0, 0]], "relaxed_in": "r²SCAN", "starting_structure": "a calculated one from the Alexandria database"}, "values": {"unscreened_plasma_energy_of_free_electrons_eV": 7.52, "least_unscreened_plasma_energy_over_polarisations_eV": 6.97, "polarisation_of_plasmon_and_onset": "along c", "lowest_plasmon_eV": null, "interband_onset_eV": null, "reflectance_percent": {"450 nm": 65, "550 nm": 71, "633 nm": 74, "650 nm": 75}, "permittivity_at_633_nm": {"ε1": -19, "ε2": 22}, "interband_ε2": {"0.5 eV": 138, "0.75 eV": 80, "1 eV": 49, "1.25 eV": 35, "1.5 eV": 27, "2 eV": 21, "3 eV": 14, "5 eV": 5.5}, "plasmonic_quality_−ε1/ε2_at_633_nm": 0.88, "colour_CIELAB": {"L*": 88, "a*": 1, "b*": 5, "C*": 5}, "sunlight_absorbed_by_an_opaque_piece_percent": 23, "daylight_through_a_10_nm_film_percent": 19, "width_of_hyperbolic_range_eV": 0.0, "absorption_of_a_small_sphere_in_water_um2_per_um3": {"400 to 700 nm": 12, "700 to 1350 nm": 2.2}, "mean_interband_ε2_from_800_to_2500_nm": 58}, "ground_state": {"method": "r²SCAN", "program": "dft", "energy_above_hull_meV_per_atom": 40, "magnetic_order": "none"}, "notes_on_the_results": {"notes": ["The free electrons' plasma energy is 7.52 eV (7.2 along a, 7.0 along b and 8.3 along c). The plasmon is given for light polarised along c, where the crystal conducts best. That polarisation's ε₁ first rises through zero at 6.72 eV, but with an ε₂ of 3.9 that is too damped to count as a plasmon. With such a loss a zero counts only if its width is under a fifth of its energy, and this one's width is 4.14 eV. That polarisation has no plasmon up to 24 eV.", "For light polarised along c, the ε₂ of the transitions between bands is already over 1 at 0.3 eV, the lowest energy that is looked at, so no onset is given.", "The absorption of a small sphere of it in water has no strong, clear peak between 0.5 and 5 eV, but rises to 96 μm² per μm³ by 5 eV. The sphere's plasmon needs ε₁ near −3.5 and a small ε₂.", "From 6.29 eV to 6.72 eV, ε₁ is negative for one polarisation and positive for another. But to count as hyperbolic it has to be larger in size than ε₂ in both, and no such range is 0.05 eV wide. Within that stretch it comes nearest at 6.43 eV, where ε is 0.37 + 3.5i along a, 0.06 + 4.2i along b and −0.41 + 4.0i along c."]}, "run_times": {"this_property": ["r²SCAN single point with independent-particle optics (4 atoms, 1,024 k-points, 72 bands, k·p interpolation between the k-points): 92 s on 4 vCPUs (AMD EPYC)."]}}